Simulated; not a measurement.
{"formula": "Sr6YCr(BO3)6", "space_group": "R-3", "property": "vacancy", "of": {"defect": "Cr vacancy", "charge": 0}, "method": {"name": "r²SCAN+U (U = 1 eV on Cr) supercell, relaxed in a fixed cell", "program": "dft", "known_error": ""}, "notes": ["It is in a ferromagnetic supercell of 128 atoms that repeats every 12.2 Å.", "With a U, the energy of elemental Cr has a shift that is fitted to measured formation enthalpies.", "In the compound the chemical potential of Cr is at most its element's, and wherever it is lower, the vacancy costs less by as much.", "Only the neutral defect was calculated, though in a crystal with a gap a charged one may cost less.", "The remaining notes are on the crystal's structure and ground state.", "In our tests on oxides, the gap in r²SCAN with a U missed measured ones by 0.5 eV on average, and was about as often too wide as too narrow.", "r²SCAN+U can choose the wrong magnetic order, or give one to a crystal that really has none."], "caution": "Some of these results are doubtful; see the notes after them.", "values": {"formation_energy_with_its_atom_put_in_its_element_eV": 9.01, "element_as": "Cr's fitted energy", "change_of_net_moment_muB": -6.0}, "structure": {"cell": {"a": 12.194, "c": 9.141}, "sites": [["Sr", "18f", 0.0426, 0.4716, 0.3049], ["Y", "3a", 0, 0, 0], ["Cr", "3b", 0, 0, 0.5], ["B", "18f", 0.057, 0.1923, 0.2414], ["O", "18f", 0.0071, 0.2632, 0.1908], ["O", "18f", 0.0326, 0.8715, 0.1509], ["O", "18f", 0.0432, 0.157, 0.3874]], "relaxed_in": "r²SCAN+U (U = 1 eV on Cr)", "starting_structure": "a calculated one from the Materials Cloud three-dimensional crystals database, as copied in the data set Massive Atomic Diversity"}, "ground_state": {"method": "r²SCAN+U", "program": "dft", "energy_above_hull_meV_per_atom": 0, "magnetic_order": "ferromagnetic", "kind_of_order_is_decided_in_this_method": false}, "notes_on_the_results": {"notes": ["Those differ slightly, which adds to the error of any difference between the runs, and can by itself fail a check.", "Relaxing moves the nearest atoms: 6 O by 0.43 Å outwards. The distances that shorten by 0.4 Å or more, to under 3.6 Å, are 6 O–Sr from 3.91 to 3.47 Å, 6 B–O from 3.49 to 3.07 Å, 6 O–O from 3.87 to 3.41 Å and 6 O–O from 3.95 to 3.53 Å.", "The crystal's gap in r²SCAN+U is 3.83 eV, and the vacancy leaves 4.0 empty states in it, about 3.4 eV above the valence band, and 3.0 holes in the valence band or near it. Further empty levels lie down to about 0.3 eV under the conduction band. Electrons or holes crowd the band of so small a cell, and an estimate of that, 0.51 eV, has been taken off the energy. Even so, the vacancy's energy can lie 0.5 eV from a lone one's.", "If Cr's charge in the crystal is +3, as was assumed, its vacancy leaves three holes. A U can hold them on single atoms, so relaxations were started with them on chosen atoms, and with none chosen. In the lowest, they go partly to 2 Cr at 7.7 Å from the empty site. The moment within those atoms' spheres is 2.2 μB, against 2.5 in the crystal. Of the two starts, one ended in that state. The start on 2 Cr at 7.7 Å and 1 Cr at 9.3 Å ended with them on 2 Cr at 7.7 Å and 1 Cr at 9.3 Å, 0.20 eV higher. No start put a lone hole on a single anion. Other placements may be lower.", "A learned potential (PET-OMat) gave DFT its first guess, and found no other low minimum by pushing the atoms around this vacancy. Three further starting structures for DFT had a new bond between two of the vacancy's anions, or one anion moved into the empty site. Those gave no clearly lower form. Also relaxed: the same site from a starting structure with bonded anions, 0.19 eV higher, but 0.32 eV lower without our estimates for crowded bands (its largest move is O's 0.53 Å and its shortest new contact is B–O at 3.03 Å); the same site from a starting structure with bonded anions, 1.09 eV higher (its largest move is O's 0.84 Å and its shortest new contact is O–O at 1.48 Å).", "The remaining notes are on the crystal's structure and ground state.", "The magnetic order is undecided, since the lowest states are too close to rank with confidence. The spins lie 7.7 Å or more apart and hardly couple, so they would be paramagnetic at all but the lowest temperatures."]}, "run_times": {"this_property": ["The learned potential PET-OMat, relaxations of a supercell with a vacancy (127 atoms, 1 defect position): 3.3 min on 16 vCPUs (AMD EPYC).", "r²SCAN+U relaxation in a fixed cell, 8 runs (4 k-points, spin-polarised): from 95 s (128 atoms, 5 steps) to 14 min (127 atoms, 42 steps) on 16 vCPUs, summing to 49 min.", "r²SCAN+U relaxation in a fixed cell (127 atoms, 4 k-points, spin-polarised, 9 steps): 17 min on 16 vCPUs (Intel Xeon).", "r²SCAN+U single point (32 atoms, 16 k-points, spin-polarised): 28 s on 4 vCPUs (Intel Xeon).", "r²SCAN+U single point, 2 runs (spin-polarised): 15 s (32 atoms, 4×4×4 k-mesh) and 5.1 min (127 atoms, 16 k-points) on 16 vCPUs (Intel Xeon).", "r²SCAN+U single point (127 atoms, 16 k-points, spin-polarised): 2.3 min on 16 vCPUs (AMD EPYC).", "Together these used 21 vCPU-hours.", "Its runs, timed or not, include those on the perfect crystal, but not any shared ones behind its element's energy."]}}